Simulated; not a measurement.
{"formula": "Y5Si3H", "space_group": "P6_3/mcm", "property": "optical response and colour of a metal", "method": {"name": "r²SCAN", "program": "dft", "known_error": "In our tests on 21 metals, its reflectance near 633 nm missed the measured one by 4 percentage points in the median, but by 19 to 28 in copper, TiN and AuAl₂, and in an earlier test by 38 in VN."}, "notes": ["The spectrum is that of independent particles, without local fields or spin–orbit coupling. The free electrons' damping isn't calculated, but taken as 0.1 eV. The transitions between bands are smeared by 0.1 eV, and their lifetimes, which would smooth peaks and dips, are left out.", "A reflectance is a flat surface's at normal incidence, and the colour is that of its mirror reflection in daylight. They and ε are means over polarisations. The film is free-standing and has that mean ε, and the sunlight is AM1.5G. The sphere is far smaller than the wavelength, and a value for a range is a mean over photon energy. The dip is the lowest clear local minimum from 390 to 750 nm, and its place is only rough.", "The lowest plasmon is taken as the first energy at which ε₁ rises through zero with an ε₂ under 2, or under 5 if that zero is sharp. The strongest peak of energy loss can lie far higher. Over 8 eV ε₁ often grazes zero, so the plasmon can be many eV wide, and another zero could have counted. Its energy hasn't been tested against measurement."], "structure": {"cell": {"a": 8.472, "c": 6.263}, "sites": [["Y", "4d", "1/3", "2/3", 0], ["Y", "6g", 0.2509, 0, 0.25], ["Si", "6g", 0.6128, 0, 0.25], ["H", "2b", 0, 0, 0]], "relaxed_in": "r²SCAN", "starting_structure": "a calculated one from the Materials Project"}, "values": {"unscreened_plasma_energy_of_free_electrons_eV": 2.14, "least_unscreened_plasma_energy_over_polarisations_eV": 1.81, "polarisation_of_plasmon_and_onset": "along c", "lowest_plasmon_eV": 14.66, "interband_onset_eV": null, "reflectance_percent": {"450 nm": 48, "550 nm": 44, "633 nm": 42, "650 nm": 42}, "permittivity_at_633_nm": {"ε1": 8.1, "ε2": 14}, "dip_in_reflectance": {"wavelength_nm": 700, "reflectance_percent": 40}, "interband_ε2": {"0.5 eV": 28, "0.75 eV": 23, "1 eV": 18, "1.25 eV": 15, "1.5 eV": 17, "2 eV": 14, "3 eV": 10, "5 eV": 8.9}, "colour_CIELAB": {"L*": 72, "a*": -1, "b*": -3, "C*": 3}, "sunlight_absorbed_by_an_opaque_piece_percent": 55, "daylight_through_a_10_nm_film_percent": 29, "width_of_hyperbolic_range_eV": 0.0, "absorption_of_a_small_sphere_in_water_um2_per_um3": {"400 to 700 nm": 15, "700 to 1350 nm": 6.1}, "mean_interband_ε2_from_800_to_2500_nm": 20}, "ground_state": {"method": "r²SCAN", "program": "dft", "energy_above_hull_meV_per_atom": 6, "magnetic_order": "none"}, "notes_on_the_results": {"notes": ["The free electrons' plasma energy is 2.14 eV (1.8 across c and 2.7 along c). The plasmon is given for light polarised along c, where the crystal conducts best. That polarisation's ε₁ first rises through zero at 0.58 eV, but with an ε₂ of 11 that is too damped to count as a plasmon. The lowest zero that is sharp, or has little loss, is the plasmon at 14.66 eV.", "Up to 8 eV, the mean ε₂ of the transitions between bands has local peaks of 17 at 2.5 eV and 9.9 at 5.5 eV. For light polarised along c, the ε₂ of the transitions between bands is already over 1 at 0.3 eV, the lowest energy that is looked at, so no onset is given. A clear window, in which it stays under 1 just above the plasmon, is looked for only where the plasmon lies under 5 eV.", "At 633 nm, depending on the polarisation, it reflects 44% across c and 39% along c, a contrast of 4 points by the unrounded values.", "The absorption of a small sphere of it in water has no strong, clear peak between 0.5 and 5 eV, but rises to 45 μm² per μm³ by 5 eV. The sphere's plasmon needs ε₁ near −3.5 and a small ε₂.", "From 3.61 eV to 3.96 eV, ε₁ is negative for one polarisation and positive for another, and that is the widest of several such stretches. But to count as hyperbolic it has to be larger in size than ε₂ in both, and no such range is 0.05 eV wide. Within that stretch it comes nearest at 3.76 eV, where ε is 3.1 + 10i across c and −0.80 + 9.8i along c."]}, "run_times": {"this_property": ["r²SCAN single point with independent-particle optics (18 atoms, 175 k-points, 160 empty bands): 40 min on 4 vCPUs (AMD EPYC)."]}}